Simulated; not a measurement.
{"formula": "Ca2Pd3CuSn4", "space_group": "P-4m2", "property": "Bader charges", "method": {"name": "r²SCAN, with Bader's analysis of the density", "program": "our DFT code", "known_error": "In our tests on over 100 crystals, our DFT code's and VASP's mean charges of an element differed by 0.01 e in the median, and by about 0.3 e at most, in perchlorates, where our DFT code's match a calculation with all the electrons."}, "notes": ["Sites are numbered by element in the order of the structure's list, and are given only where an element's atoms differ by 0.05 e or more.", "A Bader charge is not an oxidation state: in a salt it's usually smaller, and in an alloy it also counts how the atoms share the space.", "Our own script averages the atoms' charges, and gives any maximum of the density on a bond between two like atoms of a non-metal or metalloid to those atoms.", "Electrons between the atoms, as in an electride, count as an atom's unless the density has a maximum there.", "The values leave out spin–orbit coupling."], "values": {"mean_charges_e": {"Ca": 1.45, "Pd": -0.98, "Cu": -0.31, "Sn": 0.09}, "charges_of_unlike_sites_e": {"Pd1": -0.85, "Pd2": -1.04, "Sn1": 0.22, "Sn2": 0.21, "Sn3": -0.04}, "mean_basin_volumes_Å3": {"Ca": 15.2, "Pd": 24.5, "Cu": 17.9, "Sn": 24.6}}, "structure": {"cell": {"a": 4.506, "c": 10.859}, "sites": [["Ca", "2g", 0, 0.5, 0.2403], ["Pd", "1a", 0, 0, 0], ["Pd", "2g", 0, 0.5, 0.6354], ["Cu", "1b", 0.5, 0.5, 0], ["Sn", "1c", 0.5, 0.5, 0.5], ["Sn", "1d", 0, 0, 0.5], ["Sn", "2g", 0, 0.5, 0.8763]], "relaxed_in": "r²SCAN", "starting_structure": "a calculated one from the Alexandria database"}, "ground_state": {"method": "r²SCAN", "program": "our DFT code", "energy_above_hull_meV_per_atom": 40, "magnetic_order": "none"}, "run_times": {"this_property": ["Our DFT code, r²SCAN single point with Bader charges (10 atoms, 384 k-points): 44 s on 4 vCPUs (AMD EPYC)."]}}